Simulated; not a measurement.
{"formula": "LaRh4B4", "space_group": "P4_2/n", "property": "optical response and colour of a metal", "method": {"name": "r²SCAN", "program": "dft", "known_error": "In our tests on 21 metals, its reflectance near 633 nm missed the measured one by 4 percentage points in the median, but by 19 to 28 in copper, TiN and AuAl₂, and in an earlier test by 38 in VN."}, "notes": ["The spectrum is that of independent particles, without local fields or spin–orbit coupling. The free electrons' damping isn't calculated, but taken as 0.1 eV. The transitions between bands are smeared by 0.1 eV, and their lifetimes, which would smooth peaks and dips, are left out.", "A reflectance is a flat surface's at normal incidence, and the colour is that of its mirror reflection in daylight. They and ε are means over polarisations. The film is free-standing and has that mean ε, and the sunlight is AM1.5G. The sphere is far smaller than the wavelength, and a value for a range is a mean over photon energy.", "r²SCAN misplaces the f levels of La, so the transitions from or to them are unreliable.", "The lowest plasmon is taken as the first energy at which ε₁ rises through zero with an ε₂ under 2, or under 5 if that zero is sharp. The strongest peak of energy loss can lie far higher. Over 8 eV ε₁ often grazes zero, so the plasmon can be many eV wide, and another zero could have counted. Its energy hasn't been tested against measurement."], "values": {"unscreened_plasma_energy_of_free_electrons_eV": 2.32, "least_unscreened_plasma_energy_over_polarisations_eV": 1.74, "polarisation_of_plasmon_and_onset": "along c", "lowest_plasmon_eV": 16.01, "interband_onset_eV": null, "reflectance_percent": {"450 nm": 48, "550 nm": 48, "633 nm": 52, "650 nm": 51}, "permittivity_at_633_nm": {"ε1": 7.7, "ε2": 23}, "interband_ε2": {"0.5 eV": 52, "0.75 eV": 33, "1 eV": 25, "1.25 eV": 21, "1.5 eV": 22, "2 eV": 23, "3 eV": 15, "5 eV": 8.5}, "colour_CIELAB": {"L*": 75, "a*": 2, "b*": 2, "C*": 2}, "sunlight_absorbed_by_an_opaque_piece_percent": 48, "daylight_through_a_10_nm_film_percent": 23, "width_of_hyperbolic_range_eV": 0.0, "absorption_of_a_small_sphere_in_water_um2_per_um3": {"400 to 700 nm": 13, "700 to 1350 nm": 4.8}, "mean_interband_ε2_from_800_to_2500_nm": 29}, "structure": {"origin_choice": 2, "cell": {"a": 7.599, "c": 3.989}, "sites": [["La", "2a", 0.25, 0.25, 0.25], ["Rh", "8g", 0.0946, 0.6389, 0.1427], ["B", "8g", 0.0373, 0.9111, 0.144]], "relaxed_in": "r²SCAN", "starting_structure": "a calculated one from the Alexandria database"}, "ground_state": {"method": "r²SCAN", "program": "dft", "energy_above_hull_meV_per_atom": 19, "magnetic_order": "none"}, "notes_on_the_results": {"notes": ["The free electrons' plasma energy is 2.32 eV (1.7 across c and 3.2 along c). The plasmon is given for light polarised along c, where the crystal conducts best. That polarisation's ε₁ first rises through zero at 1.27 eV, but with an ε₂ of 24 that is too damped to count as a plasmon. The lowest zero that is sharp, or has little loss, is the plasmon at 16.01 eV.", "For light polarised along c, the ε₂ of the transitions between bands is already over 1 at 0.3 eV, the lowest energy that is looked at, so no onset is given. A clear window, in which it stays under 1 just above the plasmon, is looked for only where the plasmon lies under 5 eV.", "At 633 nm, depending on the polarisation, it reflects 53% across c and 48% along c, a contrast of 6 points by the unrounded values.", "The absorption of a small sphere of it in water has no strong, clear peak between 0.5 and 5 eV, but rises to 53 μm² per μm³ by 5 eV. The sphere's plasmon needs ε₁ near −3.5 and a small ε₂.", "From 4.43 eV to 6.74 eV, ε₁ is negative for one polarisation and positive for another, and that is the widest of several such stretches. But to count as hyperbolic it has to be larger in size than ε₂ in both, and no such range is 0.05 eV wide. Within that stretch it comes nearest at 5.80 eV, where ε is 0.73 + 7.2i across c and −0.89 + 7.4i along c."]}, "run_times": {"this_property": ["r²SCAN single point with independent-particle optics (18 atoms, 252 k-points, 63-point k-mesh for the optics, 229 bands, k·p interpolation between the k-points): 36 s on 16 vCPUs (AMD EPYC)."]}}